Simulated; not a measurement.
{"formula": "Zr2FePdBi2", "space_group": "I-42d", "property": "refractive index and optical absorption", "method": {"name": "r²SCAN by independent particles, moved to HSE06's gap, without excitons, local fields, phonons or spin–orbit coupling", "program": "dft", "known_error": "In our tests on 54 crystals with direct gaps over 1.2 eV, it missed the refractive index measured below the gap by 3% on average, while Abbe numbers were about a quarter too high, and absorption near the edge was often only half the measured."}, "notes": ["If p, d or f levels of Bi form a band edge, spin–orbit coupling mixes them, which can brighten a weak or forbidden transition, though not one that parity forbids.", "The onsets share the error of HSE06's gap. In our tests on eight compounds of Cr, Fe, Co or Ni without moments, HSE06's gap was always wider than the measured one, by 0.5 to 2.3 eV, about as much as it lay above plain r²SCAN's.", "The remaining notes are on the crystal's structure and ground state.", "r²SCAN puts the magnetic metals Cr, Fe and Co too low in energy beside many of their compounds, so one that has been made can seem unstable, most of all where that element is among its competing phases."], "caution": "The crystal's structure or ground state is in some doubt; see the notes after the results.", "values": {"refractive_index_at_long_wavelengths": 4.38, "electronic_permittivity": 19.2, "refractive_index_at_589_nm": 5.82, "refractive_index_at_589_nm_by_polarisation": {"across c": 5.88, "along c": 5.71}, "birefringence_at_long_wavelengths": 0.007, "birefringence_at_589_nm": 0.175, "abbe_number": null, "onset_of_direct_absorption_at_1_per_μm_eV": 1.65, "onset_above_band_gap_eV": 0.61, "onset_of_direct_absorption_at_10_per_μm_eV": 1.77, "direct_absorption_at_589_nm_per_μm": 62, "efficiency_of_an_ideal_solar_cell_0.5_μm_thick_by_direct_absorption_percent": 16.8}, "structure": {"cell": {"a": 6.357, "c": 12.594}, "sites": [["Zr", "8d", 0.2371, 0.25, 0.125], ["Fe", "4a", 0, 0, 0], ["Pd", "4b", 0, 0, 0.5], ["Bi", "8d", 0.7626, 0.25, 0.125]], "relaxed_in": "r²SCAN", "starting_structure": "a calculated one from the Open Quantum Materials Database"}, "ground_state": {"method": "r²SCAN", "program": "dft", "energy_above_hull_meV_per_atom": 54, "magnetic_order": "none"}, "notes_on_the_results": {"notes": ["Every transition is moved up by 0.25 eV, which makes the least direct gap 1.28 eV, as in HSE06. The band gap in HSE06 is 1.04 eV, and without phonons nothing is absorbed between the two.", "The transition across r²SCAN's least direct gap, at Γ, is forbidden or nearly so: its Kane energy 2|p|²/m is under 0.01 eV. The first transition at that point whose mean Kane energy is 1 eV or more lies 0.73 eV higher.", "Direct absorption that is under 1 per μm, but can still matter in a thick piece, begins at the least direct gap of 1.28 eV.", "The polarisations' onsets lie close together: their spread, from where one reaches 1 per μm to where all do, is 0.02 eV.", "Up to 8 eV, the mean ε₂, smoothed, has a peak of 33 at 2.1 eV.", "Light of 589 nm lies above the direct gap, so the index there is the real part of a complex one, which we haven't tested and which can change fast with the wavelength. The mean index doesn't rise from 656 nm to 486, where it is 6.79 and 4.55, so it has no Abbe number.", "Sunlight (AM1.5G) offers 46.0 mA/cm² above the band gap of 1.04 eV, of which a film 500 nm thick on a mirror, with no reflection at its front, absorbs 24.9 by direct transitions. With only the radiative loss of a perfect absorber with that gap, a film's efficiency would be 16.8%.", "Spin–orbit coupling, which is left out, narrows the band gap by 0.05 eV, but hardly changes the least direct one.", "The remaining notes are on the crystal's structure and ground state.", "Spin–orbit coupling narrows the gap in r²SCAN little, if at all. In our tests on such compounds of Pb, Bi or Po, that gap was typically 20 to 30% narrower than HSE06's, which may itself be too wide."]}, "run_times": {"this_property": ["HSE06 single point with band energies (12 atoms, 75 k-points, bands at 6 k-points): 67 s on 16 vCPUs (AMD EPYC).", "r²SCAN single point with independent-particle optics, 2 runs (12 atoms, 147 k-points): 68 s (1 k-point for the optics, 58 empty bands) and 19 min (89 empty bands) on 4 vCPUs (AMD EPYC).", "Together these used 1.7 vCPU-hours."]}}